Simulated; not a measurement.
{"formula": "MnZn3Ga", "space_group": "C2/c", "property": "Bader charges", "method": {"name": "r²SCAN, with Bader's analysis of the density", "program": "our DFT code", "known_error": "In our tests on over 100 crystals, our DFT code's and VASP's mean charges of an element differed by 0.01 e in the median, and by about 0.3 e at most, in perchlorates, where our DFT code's match a calculation with all the electrons."}, "notes": ["Sites are numbered by element in the order of the structure's list, and are given only where an element's atoms differ by 0.05 e or more.", "A Bader charge is not an oxidation state: in a salt it's usually smaller, and in an alloy it also counts how the atoms share the space.", "Our own script averages the atoms' charges, and gives any maximum of the density on a bond between two like atoms of a non-metal or metalloid to those atoms.", "Electrons between the atoms, as in an electride, count as an atom's unless the density has a maximum there.", "The remaining notes are on the crystal's structure and ground state.", "r²SCAN can give a metal moments that are too large, or that the real one lacks, and can choose the wrong order."], "structure": {"cell": {"a": 11.979, "b": 7.876, "c": 8.262, "beta": 131.94}, "sites": [["Mn", "8f", 0.0979, 0.1276, 0.1417], ["Zn", "8f", 0.1013, 0.3731, 0.6546], ["Zn", "8f", 0.2034, 0.3789, 0.0567], ["Zn", "8f", 0.2047, 0.1278, 0.5561], ["Ga", "4e", 0, 0.367, 0.25], ["Ga", "4e", 0, 0.8876, 0.25]], "relaxed_in": "r²SCAN", "starting_structure": "a calculated one from the Alexandria database"}, "values": {"mean_charges_e": {"Mn": 0.37, "Zn": -0.05, "Ga": -0.24}, "charges_of_unlike_sites_e": {"Zn1": 0.0, "Zn2": -0.06, "Zn3": -0.08, "Ga1": -0.2, "Ga2": -0.27}, "mean_basin_volumes_Å3": {"Mn": 13.2, "Zn": 14.3, "Ga": 16.3}}, "ground_state": {"method": "r²SCAN", "program": "our DFT code", "energy_above_hull_meV_per_atom": 75, "magnetic_order": "antiferromagnetic"}, "run_times": {"this_property": ["Our DFT code, r²SCAN single point with Bader charges (40 atoms, 160 k-points, spin-polarised): 2.1 min on 16 vCPUs (AMD EPYC)."]}}